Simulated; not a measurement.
{"formula": "LiGaO2", "space_group": "R-3m", "property": "band gap under pressure", "method": {"name": "r²SCAN, from cells of slightly less and more volume with the shape and atoms relaxed, at 0 K", "program": "dft", "known_error": "In our tests of r²SCAN on nine mostly stiff crystals without moments, the gap's dE/d ln V was on average 1.0 eV from the measured one and its dE/dP 7 meV per GPa, though a soft crystal's error per GPa can be many times that."}, "notes": ["The remaining notes are on the crystal's structure and ground state.", "The measured crystal that matches it was made under high pressure, and may be only metastable at normal pressure.", "A real form can lie above another if it is made at high pressure or temperature. DFT can also misrank two forms, as r²SCAN puts rutile above anatase, and hcp Co above bcc.", "The gap in r²SCAN is typically 20 to 30% too narrow, by our tests."], "values": {"gap_slope_with_pressure_meV_per_GPa": 51.7, "gap_slope_with_log_volume_eV": -6.98, "least_direct_gap_slope_with_log_volume_eV": -7.61, "hydrostatic_bulk_modulus_GPa": 135}, "structure": {"cell": {"a": 2.908, "c": 14.408}, "sites": [["Li", "3a", 0, 0, 0], ["Ga", "3b", 0, 0, 0.5], ["O", "6c", 0, 0, 0.2415]], "relaxed_in": "r²SCAN", "starting_structure": "a measured one from the Crystallography Open Database"}, "ground_state": {"method": "r²SCAN", "program": "dft", "energy_above_hull_meV_per_atom": 38, "band_gap_eV": 4.88, "magnetic_order": "none"}, "notes_on_the_results": {"notes": ["With 2% less and more volume (steps of 0.02 in ln V), and the shape and atoms relaxed, the pressure changes by +2.81 and −2.59 GPa, which is a bulk modulus of 135 GPa. Each 1% of volume changes a by 0.25% and c by 0.50%.", "The r²SCAN gap changes by +140 meV when squeezed and by −139 meV when stretched, so dE/d ln V is −6.98 eV and dE/dP is 51.7 meV per GPa.", "The least direct gap changes by +154 meV when squeezed and by −151 meV when stretched, so its dE/d ln V is −7.61 eV and its dE/dP is 56.4 meV per GPa.", "The remaining notes are on the crystal's structure and ground state.", "The crystal lies 38 meV per atom above another structure of this formula, a measured one (COD 1526802) in space group Pna2_1."]}, "run_times": {"this_property": ["r²SCAN relaxation in a fixed cell, 5 runs (4 atoms, 1,323 k-points): from 6 s (1 step) to 16 s (3 steps) on 4 vCPUs (Intel Xeon), summing to 57 s.", "r²SCAN single point with band energies, 3 runs (4 atoms, 256 k-points, bands at 70 k-points): 5 to 6 s each on 4 vCPUs (Intel Xeon), summing to 16 s.", "Together these used 4.9 vCPU-minutes."]}}